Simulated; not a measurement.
{"formula": "Mg2Au4Ga", "space_group": "C2/m", "property": "electric field gradients and quadrupole couplings", "method": {"name": "r²SCAN", "program": "dft", "known_error": "These runs use's own PAW data, which differ from the ground state's."}, "notes": ["The gradients are for atoms at rest. Vzz is the tensor's principal value of largest size. A coupling is the size of eQVzz/h, for the isotope's tabulated quadrupole moment Q (Stone, IAEA, INDC(NDS)-0833, 2021). A site's number counts its element's sites in the structure's order.", "Spin–orbit coupling is left out, which can move the gradients at and beside Au. In our tests it moved some heavy elements' by next to nothing, and Bi's in Bi₂Se₃ by over half."], "caution": "Some of these results are doubtful; see the notes after them.", "values": {"sites": {"Mg": {"Vzz_1e21_V_per_m2": 1.03, "asymmetry": 0.21, "isotope": "25Mg", "quadrupole_coupling_size_MHz": 4.97, "highest_NQR_line_MHz": 1.48}, "Au1": {"Vzz_1e21_V_per_m2": -25.4, "asymmetry": 0.51, "Vzz_axis": "towards a neighbouring Au", "isotope": "197Au", "quadrupole_coupling_size_MHz": 336, "highest_NQR_line_MHz": 175}, "Au2": {"Vzz_1e21_V_per_m2": 11.6, "asymmetry": 0.8, "Vzz_axis": "at 51° to its shortest bond (to Ga)", "isotope": "197Au", "quadrupole_coupling_size_MHz": 153, "highest_NQR_line_MHz": 84.6}, "Ga": {"Vzz_1e21_V_per_m2": -4.1, "asymmetry": 0.19, "isotope": "69Ga", "quadrupole_coupling_size_MHz": 17.0, "highest_NQR_line_MHz": 8.54}}}, "structure": {"cell": {"a": 7.719, "b": 4.659, "c": 7.389, "beta": 100}, "sites": [["Mg", "4i", 0.2709, 0, 0.7164], ["Au", "4i", 0.0854, 0, 0.3547], ["Au", "4i", 0.3616, 0, 0.1222], ["Ga", "2a", 0, 0, 0]], "relaxed_in": "r²SCAN", "starting_structure": "a calculated one from the Alexandria database"}, "ground_state": {"method": "r²SCAN", "program": "dft", "energy_above_hull_meV_per_atom": 111, "magnetic_order": "none"}, "notes_on_the_results": {"notes": ["By Löwdin's projections in the DFT code, Au1's d orbitals hold 9.77 electrons, and dxy + dx²−y² − (dxz + dyz)/2 − dz² is +0.06, with z along the axis of Vzz; Au2's d orbitals hold 9.75 electrons, and dxy + dx²−y² − (dxz + dyz)/2 − dz² is −0.04, with z along the axis of Vzz. These counts move charge from anions to cations, so they compare only between sites with like neighbours, and to about 0.03 electron. A positive imbalance makes Vzz more positive, but uneven p orbitals, which aren't counted, often outweigh it.", "The gradient at Au1 and Au2 is less sure than the known error says. Those of linear gold(I) were 11 to 38% too small, and those of square-planar gold(III) up to 1.9 mm/s off, most of all where the measured one is near zero.", "At Mg and Ga, a coarser mesh of k-points may change the gradient by up to a quarter, or by 0.04 × 10²¹ V/m² where it is small.", "Where the asymmetry is near 1, Vzz's sign and axis say little."]}, "run_times": {"this_property": ["r²SCAN single point with electric field gradients (7 atoms, 2,880 k-points): 45 s on 16 vCPUs (Intel Xeon).", "r²SCAN single point with electric field gradients on a coarser k-mesh as a check (7 atoms, 1,575 k-points): 2.7 min on 4 vCPUs (Intel Xeon).", "r²SCAN single point (7 atoms, 675 k-points): 49 s on 4 vCPUs (Intel Xeon).", "Together these used 26 vCPU-minutes."]}}